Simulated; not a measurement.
{"film": "amorphous MgAl₂O₄", "guest": "Be", "charge": "+2", "method": "Plane-wave PAW DFT in our DFT code, at Γ, in fixed periodic cells with one added atom of the guest. Many starts were proposed by a learned potential, and r²SCAN found every structure here, with a cutoff of 330 eV, coarse grids and a held total spin. Energies are single points at those structures, with a free spin and the program's search for lower electronic states, in r²SCAN, r²SCAN+rVV10 and PBEsol at 570 eV, and in HSE06 and DD-PBE0 at 510 eV. (The cutoffs are smooth, and the program's warnings quote their upper ends, 10% higher.) Another method may prefer another site, spin or path than r²SCAN's. DD-PBE0 is PBE0 with 1/ε∞ of exact exchange, here 0.36. A full shell with a wide gap was tested for a magnetic state only in r²SCAN. There is no spin–orbit coupling, and no thermal or zero-point term. A cell's highest filled and lowest empty Kohn–Sham levels are given where they lie at the guest, shifted for its images, which can put them outside the gap.", "cells": "The film is modelled by 6 periodic cells, with no surface, which were chosen from 8 for a low energy and a wide gap. First the learned potential PET-MAD-S 1.6 quenched them from the melt at a median rate of about 60 K/ps, with springs to keep hot anions from pairing. r²SCAN, in an earlier build of our DFT code, then aged each by keeping whichever of over 100 local disturbances lowered it, and r²SCAN+rVV10 relaxed it to zero stress. This record uses 2 of them.", "check_against_measurements": "This film and charge haven't been checked. In the method's main check, which it missed, singly charged ions' barriers in SiO₂ and As₂Se₃ were about a quarter too low. Six looser comparisons were from 56% too low to 31% too high, and four disputed or doubtful measurements were missed by factors of 2 to 9.", "known_errors": "Cells' barriers scatter by a median 21% of their mean. A missed chain leaves a barrier too high, and a missed site too low. Searched twice as hard from another seed, 11 barriers under 2.8 eV moved by a mean of 7% (37% at worst). Higher ones are usually too high: 11 moved by a mean of 12% (39% at worst), mostly downwards. The RPA, at r²SCAN's structures, differed from 113 full shells' barriers by a mean of 4%, and VASP's r²SCAN from 14 barriers by 1%. In cells four times as large, 9 barriers at charge +1 moved by a mean of 1.4%, and 3 other saddles weren't found again. Real films have rarer and deeper traps, and other defects, than a few small cells do.", "film_alone": {"atoms_in_a_cell": {"Al": 30, "Mg": 15, "O": 60}, "density_g_per_cm3": 3.11, "r²SCAN_permittivity_at_Γ_as_a_median_of_three_cells": {"static": 8.49, "optical": 2.79}, "gap_at_Γ_eV": {"r²SCAN": 4.29, "r²SCAN+rVV10": 4.22, "PBEsol": 3.54, "HSE06": 5.33, "DD-PBE0": 7.17}}, "definitions": "A cell's barrier is the highest top on the lowest chain of hops found that takes the guest from its lowest site to a site at least 10 Å away, and counts from the lowest site. The search, in r²SCAN, pulled the guest from the low sites in many directions, ran elastic bands between some of them, converged the saddles that mattered, and relaxed to both sides of each. The other methods were run only at the first site and r²SCAN's one or two highest tops, so they can miss their own highest. It's that atom's own barrier, with no field and no other defect. The charge is the whole cell's, and the barrier has no correction for its images. The film's strain energy is that of its atoms as they stand, with the guest taken away, over the untouched film. Its lasting change compares the last site with the first, each emptied and relaxed. Two of the film's atoms count as bonded up to 0.33 Å over their covalent radii's sum, unless both are Si, Ge, B or P and they share two or more N, O or C neighbours. A bond is listed as broken or made only if their distance also changes by over 0.5 Å, and a metal's contacts with metals, Si or Ge aren't listed.", "this_charge's_mean_energy_over_the_stablest_at_mid-gap_eV": {"r²SCAN": 0.0, "HSE06": 0.0}, "mean_barrier_eV": {"r²SCAN": 1.85, "r²SCAN+rVV10": 1.87, "PBEsol": 1.89, "HSE06": 1.84, "DD-PBE0": 1.91}, "methods_spread_percent_of_r²SCAN's": 4, "methods_agree_on_the_cells'_order": false, "rates": {"about": "log₁₀ of the rate a second of such a move, from each method's mean barrier, with an assumed prefactor of 10¹³ a second, no field, and the film and the charge unchanged. An error of 0.2 eV is 1.5 powers of ten at 400 °C.", "100 °C": {"r²SCAN": -12.0, "r²SCAN+rVV10": -12.3, "PBEsol": -12.5, "HSE06": -11.9, "DD-PBE0": -12.8, "r²SCAN's_slowest_and_fastest_cells": [-12.2, -11.9]}, "400 °C": {"r²SCAN": -0.9, "r²SCAN+rVV10": -1.0, "PBEsol": -1.2, "HSE06": -0.8, "DD-PBE0": -1.3, "r²SCAN's_slowest_and_fastest_cells": [-1.0, -0.8]}}, "by_cell": {"cell 1": {"search": "339 pulls and 16 bands met 124 sites and 28 converged saddles, in 11,476 force calls, of which the last 3,765 gained little or nothing.", "barrier_eV": {"r²SCAN": 1.84, "r²SCAN+rVV10": 1.86, "PBEsol": 1.92, "HSE06": 1.8, "DD-PBE0": 1.87}, "r²SCAN": {"lowest_site": {"film's_bonds_changed": {"made": {"Al–O": 1, "Mg–O": 1}}, "neighbours_Å": "O 1.62, O 1.64, O 1.72, O 1.75", "guest's_Bader_charge_e": 1.76, "cell's_moment_μB": 0, "film's_strain_energy_eV": 4.15, "atoms_within_3.6_Å_of_the_guest_xyz": "O 1.08 0.96 -0.71; O -1.07 1.06 0.65; O -1.05 -0.65 -1.20; O 0.60 -1.11 1.21; Al -2.09 0.82 -1.06; Al 1.28 0.30 -2.34; Al -0.23 2.72 -0.08; Al -0.89 -1.66 2.16; O -1.12 2.24 -1.59; O 1.86 -1.32 -1.90; Al 1.21 -2.68 0.49; Al -1.38 1.17 2.40; Mg 2.62 1.48 0.51; O -1.76 -2.42 0.87; Al -1.68 -2.46 -0.91; O 0.92 2.72 1.28; O 0.13 -3.09 -0.91; O -1.95 -0.41 2.78; O -0.05 0.69 -3.51"}, "highest_top": {"distance_from_the_lowest_site_Å": 5.9, "film's_bonds_changed_since_then": {"broken": {"Al–O": 2, "Mg–O": 1}, "made": {"Al–O": 1}}, "neighbours_Å": "O 1.43, O 1.46", "guest's_Bader_charge_e": 1.74, "cell's_moment_μB": 0, "film's_strain_energy_eV": 3.61, "atoms_within_3.6_Å_of_the_guest_xyz": "O -0.78 0.01 -1.20; O 0.83 -0.03 1.20; Al 0.83 -1.84 1.57; O -1.91 0.81 1.58; Mg -2.22 1.43 -0.45; Mg 2.33 1.34 0.22; O 2.40 0.23 -1.37; Al -1.19 -1.54 -1.98; Mg -0.23 1.16 2.56; O 1.05 -2.73 0.11; Al 1.35 0.58 -2.70; O -1.00 2.93 -0.17; O -0.78 -2.21 2.19; O -1.67 -2.69 -0.67; O 1.52 2.84 -0.68; Mg -2.40 -1.03 2.05"}, "hops": [{"top_eV": 1.77, "neighbours_at_the_top_Å": "O 1.55, O 1.65, O 1.72, O 2.17", "next_site_eV": 0.95, "neighbours_there_Å": "O 1.60, O 1.61, O 1.61", "guest_moves_Å": 3.8, "film's_largest_move_Å": 1.0, "lesser_sites_passed": 4}, {"top_eV": 1.39, "neighbours_at_the_top_Å": "O 1.60, O 1.65, O 1.71", "next_site_eV": 0.64, "neighbours_there_Å": "O 1.63, O 1.69, O 1.72, O 1.75", "guest_moves_Å": 1.5, "film's_largest_move_Å": 0.7, "lesser_sites_passed": 1}, {"top_eV": 1.84, "neighbours_at_the_top_Å": "O 1.43, O 1.46", "next_site_eV": 0.55, "neighbours_there_Å": "O 1.58, O 1.68, O 1.68, O 1.75", "guest_moves_Å": 2.4, "film's_largest_move_Å": 0.9}, {"top_eV": 1.61, "top_is": "the highest point of a pull or a band, as no saddle converged", "neighbours_at_the_top_Å": "O 1.56, O 1.65, O 1.67, O 1.87", "next_site_eV": 0.89, "neighbours_there_Å": "O 1.61, O 1.67, O 1.73, O 1.81", "guest_moves_Å": 2.2, "film's_largest_move_Å": 2.2}, {"top_eV": 1.59, "neighbours_at_the_top_Å": "O 1.60, O 1.63, O 1.73, O 1.75", "next_site_eV": 0.13, "neighbours_there_Å": "O 1.59, O 1.60, O 1.65, O 1.77", "guest_moves_Å": 1.2, "film's_largest_move_Å": 1.8}, {"top_eV": 1.51, "neighbours_at_the_top_Å": "O 1.46, O 1.60, O 1.61", "next_site_eV": 0.95, "neighbours_there_Å": "O 1.58, O 1.62, O 1.66, O 1.88", "guest_moves_Å": 2.9, "film's_largest_move_Å": 1.0, "lesser_sites_passed": 1}], "film's_bonds_changed_at_the_end": {"broken": {"Al–O": 1, "Mg–O": 2}, "made": {"Al–O": 1}}, "lasting_change_in_the_film_eV": -0.04}}, "cell 2": {"search": "4 paths that a learned potential proposed, 218 pulls and 15 bands met 100 sites and 31 converged saddles, in 7,471 force calls, of which the last 3,599 gained little or nothing.", "barrier_eV": {"r²SCAN": 1.87, "r²SCAN+rVV10": 1.88, "PBEsol": 1.87, "HSE06": 1.87, "DD-PBE0": 1.95}, "r²SCAN": {"lowest_site": {"film's_bonds_changed": "none", "neighbours_Å": "O 1.55, O 1.55, O 1.56", "guest's_Bader_charge_e": 1.76, "cell's_moment_μB": 0, "film's_strain_energy_eV": 3.16, "atoms_within_3.6_Å_of_the_guest_xyz": "O -0.75 1.01 -0.89; O -0.17 -0.08 1.54; O 0.58 -1.17 -0.85; O 1.66 1.68 0.57; Al -0.54 -0.13 -2.48; Al 1.33 0.84 2.06; Mg 0.73 2.39 -1.12; Al -0.40 -1.83 2.03; O -2.10 -1.01 -1.61; O 1.11 0.67 -2.55; Al 2.14 -0.58 -1.81; Al -2.42 1.58 -0.81; Al 0.47 -2.97 -0.66; O -3.04 0.89 0.74; Mg -1.98 0.61 2.53; O 0.03 -3.15 1.03; O 3.26 -0.32 -0.52; O 2.40 -0.54 2.26; Mg -3.12 -1.31 0.36; O -2.18 -1.54 2.16"}, "highest_top": {"distance_from_the_lowest_site_Å": 7.9, "film's_bonds_changed_since_then": {"broken": {"Al–O": 2, "Mg–O": 2}, "made": {"Al–O": 1, "Mg–O": 1}}, "neighbours_Å": "O 1.57, O 1.58, O 1.73, O 2.08", "guest's_Bader_charge_e": 1.76, "cell's_moment_μB": 0, "film's_strain_energy_eV": 4.51, "atoms_within_3.6_Å_of_the_guest_xyz": "O 1.15 -0.71 0.80; O -1.57 -0.15 -0.15; O 0.98 0.48 -1.35; O -0.37 1.17 1.69; Al 2.32 0.24 -0.11; Mg -1.10 0.59 -2.05; Mg -0.21 -0.90 2.25; Al -1.79 1.55 0.68; O -0.79 2.22 -0.85; O -0.11 -2.87 0.73; O 2.44 1.94 0.18; Al 1.65 -2.55 0.74; Mg 1.13 2.63 -1.25; O 0.39 -1.26 -3.05; Al 1.78 0.01 -2.92; Al -3.18 -1.34 -0.94"}, "hops": [{"top_eV": 1.8, "neighbours_at_the_top_Å": "O 1.55, O 1.58, O 1.83", "next_site_eV": 0.61, "neighbours_there_Å": "O 1.55, O 1.55, O 1.60", "guest_moves_Å": 2.9, "film's_largest_move_Å": 1.8, "lesser_sites_passed": 3}, {"top_eV": 1.44, "neighbours_at_the_top_Å": "O 1.48, O 1.50", "next_site_eV": 0.94, "neighbours_there_Å": "O 1.53, O 1.57, O 1.62", "guest_moves_Å": 1.3, "film's_largest_move_Å": 0.5}, {"top_eV": 1.75, "neighbours_at_the_top_Å": "O 1.57, O 1.64, O 1.69", "next_site_eV": 0.57, "neighbours_there_Å": "O 1.53, O 1.54, O 1.60", "guest_moves_Å": 3.4, "film's_largest_move_Å": 1.5, "lesser_sites_passed": 3}, {"top_eV": 1.87, "neighbours_at_the_top_Å": "O 1.57, O 1.58, O 1.73, O 2.08", "next_site_eV": 1.39, "neighbours_there_Å": "O 1.54, O 1.54, O 1.58", "guest_moves_Å": 1.5, "film's_largest_move_Å": 1.3}, {"top_eV": 1.75, "neighbours_at_the_top_Å": "O 1.59, O 1.61, O 1.80, O 1.82, Al 2.16, Mg 2.51", "next_site_eV": 0.79, "neighbours_there_Å": "O 1.59, O 1.65, O 1.65, O 1.77", "guest_moves_Å": 2.2, "film's_largest_move_Å": 0.9, "lesser_sites_passed": 1}, {"top_eV": 1.55, "neighbours_at_the_top_Å": "O 1.57, O 1.57, O 1.65, O 2.08", "next_site_eV": 1.48, "neighbours_there_Å": "O 1.57, O 1.64, O 1.66, O 1.73, Al 2.15", "guest_moves_Å": 1.7, "film's_largest_move_Å": 0.7}], "film's_bonds_changed_at_the_end": {"broken": {"Mg–O": 2}}, "lasting_change_in_the_film_eV": 0.0}}}, "run_times": ["further relaxations at one charge, in r²SCAN at the searches' cutoff, in our DFT code, 2 runs (106 atoms): 58 to 61 s each on one H100.", "a stretch of the search for hops, in r²SCAN at the searches' cutoff, in our DFT code, 4 runs (106 atoms): 265 to 784 s each on one H100.", "bands that could complete a lower chain, in r²SCAN at the searches' cutoff, in our DFT code (106 atoms): 43 s on one H100.", "single points in r²SCAN, with the search for lower states, in our DFT code, 7 runs (105 to 106 atoms): 82 to 349 s each on 8 vCPUs (AMD EPYC 9755).", "single points in r²SCAN, then r²SCAN+rVV10, then PBEsol, with the search for lower states, in our DFT code, 6 runs (106 atoms): 60 to 93 s each on 8 vCPUs (AMD EPYC 9755).", "single points in HSE06, then DD-PBE0, with the search for lower states, in our DFT code, 6 runs (106 atoms): 13 to 17 s each on one H100.", "relaxations of the film with the guest taken out, in r²SCAN at the searches' cutoff, in our DFT code, 2 runs (105 atoms): 193 to 194 s each on 4 vCPUs (AMD EPYC 9755).", "searches for saddles and their ends with a learned potential, and not DFT, 2 runs (106 atoms): 503 to 508 s each on one shared H100.", "saddles from proposed paths, in r²SCAN at the searches' cutoff, in our DFT code (106 atoms): 64 s on one H100."]}